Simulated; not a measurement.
{"formula": "Sc4Pt2Al", "space_group": "R-3m", "property": "relaxed structure and formation energy", "method": {"name": "r²SCAN", "program": "dft", "known_error": "On alloys and other crystals with few anions or none in our tests, it missed measured formation enthalpies by 0.05 eV per atom and volumes by 1.5% on average. Its competing phases and elements may have used any of our builds. Put on one zero, their energies agreed within 0.13 meV per atom in nine of ten, but about one magnetic run in fifty ended in another state."}, "notes": ["A learned potential took the relaxation's first steps, and DFT finished it. No distortion of lower symmetry was looked for, except any that an order of spins or orbitals brings, so the crystal may be unstable against one.", "The values with spin–orbit coupling rest on a further run, with no atom moved. All the others leave it out.", "The hull is built from a list of measured and predicted phases of these elements, in the same method. Most of those were relaxed by a learned potential and then loosely by DFT, which in a few left the potential's cell as it was.", "In our tests the cohesive energies of 22 transition metals missed by 0.4 eV per atom on average, and a compound carries its elements' errors in proportion.", "The states at the Fermi level are averaged over about 0.1 eV.", "A label such as Sc1 counts that element's sites, in the structure's order.", "The formation energy is relative to hcp Sc (ferromagnetic in r²SCAN, unlike the real metal; the moments lower that metal by about 40 meV per Sc atom), fcc Pt and fcc Al.", "Our list of phases has no other structure of this formula, so none was compared."], "values": {"formation_energy_eV_per_atom": -0.942, "energy_above_hull_meV_per_atom": 63, "cohesive_energy_eV_per_atom": 5.38, "band_gap_eV": 0.0, "states_at_fermi_level_per_eV_per_atom": 0.65, "unenhanced_sommerfeld_coefficient_mJ_per_K2_per_mol_of_atoms": 1.53, "density_g_per_cm3": 7.13, "volume_Å3_per_atom": 19.85, "magnetic_order": "none", "formation_energy_with_spin_orbit_eV_per_atom": -0.943, "band_gap_with_spin_orbit_eV": 0.0, "states_at_fermi_level_with_spin_orbit_per_eV_per_atom": 0.67, "dimensions_of_bonding": 3, "is_polar": false, "nearest_neighbours_Å": {"Sc–Pt": 2.76, "Sc–Al": 2.89}, "neighbours": {"Sc1": "4 Pt (1 at 2.77 and 3 at 2.89 Å), 1 Al at 2.91 Å and 6 Sc (3 at 3.15 and 3 at 3.22 Å)", "Sc2": "4 Pt (3 at 2.76 and 1 at 2.91 Å), 3 Al at 2.89 Å and 6 Sc (3 at 3.22 and 3 at 3.47 Å)", "Pt": "8 Sc at 2.76 to 2.91 Å and 3 Al at 3.22 Å", "Al": "8 Sc (6 at 2.89 and 2 at 2.91 Å) and 6 Pt at 3.22 Å"}, "lowest_mixture_of_other_formulas": [{"formula": "Sc2Pt", "space_group": "Pnma", "share_of_atoms": 0.643, "formation_energy_eV_per_atom": -1.047, "structure_is_from": "the Materials Project"}, {"formula": "ScPtAl", "space_group": "Pnma", "share_of_atoms": 0.214, "formation_energy_eV_per_atom": -1.232, "structure_is_by_analogy": true}, {"formula": "ScAl", "space_group": "Pbam", "share_of_atoms": 0.143, "formation_energy_eV_per_atom": -0.479, "structure_is_from": "OQMD"}], "energy_above_that_mixture_meV_per_atom": 63}, "structure": {"cell": {"a": 4.63, "c": 22.456}, "sites": [["Sc", "6c", 0, 0, 0.1296], ["Sc", "6c", 0, 0, 0.3828], ["Pt", "6c", 0, 0, 0.2531], ["Al", "3a", 0, 0, 0]], "relaxed_in": "r²SCAN", "before_relaxation": {"source": "a calculated one from the Alexandria database", "space_group": "R-3m", "cell": {"a": 4.647, "c": 22.513}, "sites": [["Sc", "6c", 0, 0, 0.1298], ["Sc", "6c", 0, 0, 0.3831], ["Pt", "6c", 0, 0, 0.2532], ["Al", "3a", 0, 0, 0]]}}, "notes_on_the_results": {"notes": ["No lower state came from starting with parallel or opposed spins."]}, "run_times": {"relaxation_and_ground_state": ["The learned potential PET-MAD, first guess at the structure, which DFT may not use (7 atoms): 13 s on 4 vCPUs (AMD EPYC).", "r²SCAN single point, 11 runs: from 6 s (7 atoms, 64 k-points, spin-polarised) to 21 s (14 atoms, 128 k-points, spin-polarised, light settings) on 4 vCPUs (AMD EPYC), summing to 2.3 min.", "r²SCAN relaxation (7 atoms, 256 k-points, 5 steps): 15 s on 4 vCPUs (AMD EPYC).", "r²SCAN single point with band energies (7 atoms, 392 k-points, bands at 154 k-points): 18 s on 4 vCPUs (AMD EPYC).", "r²SCAN single point with density of states (7 atoms, 196 k-points, 1,568-point k-mesh for the density of states): 11 s on 4 vCPUs (AMD EPYC).", "r²SCAN+SOC single point with density of states (7 atoms, 196 k-points, 1,568-point k-mesh for the density of states): 32 s on 16 vCPUs (AMD EPYC).", "Together these used 22 vCPU-minutes."]}}